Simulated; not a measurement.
{"formula": "Y3ScO6", "space_group": "Cmc2_1", "property": "point defect", "of": {"defect": "interstitial Sc"}, "method": {"name": "HSE06 supercell at one k-point, with the atoms held where r²SCAN left them after a search in PBEsol, and corrected for its size", "program": "VASP 6.6.1, with our DFT code for the band gap and the permittivities, and pydefect 0.10.1 for the correction"}, "notes": ["Charges from +3 to −3 were calculated, in a supercell of 80 atoms whose images lie 10.5 Å apart. There, at one mean-value k-point, away from Γ, VASP relaxed 20 defect structures with PBEsol, and then, with r²SCAN, the best at each charge that the defect held. A relaxation stops, often at its first step in the second functional, once it is predicted to gain under 4 meV more in the first or 8 meV in the second, and that gain is counted. One that runs out of steps may have up to 50 meV left. The size correction (after Kumagai and Oba) uses a static permittivity of 14.4 to 17.9 by axis.", "Where Sc has a partly filled d or f shell, its levels are less sure, since its structures and spins come from semilocal functionals, and a hybrid too can misplace such a shell.", "Each charge's spin was chosen at a k-point that splits degenerate levels, and in PBEsol unless another came close there, so a higher one may be the true one. Only its likeliest places were calculated, so a lower one may have been missed. Only the nearest neighbours are listed, so longer bonds may be left out.", "The remaining notes are on the crystal's structure and ground state.", "The gap in r²SCAN is typically 20 to 30% too narrow, by our tests."], "caution": "Some of these results are doubtful; see the notes after them.", "values": {"host_band_gap_eV": 5.39, "stable_charges": [3, 2, 1, 0], "further_charges_may_be_stable": true, "transition_levels": [{"charges": "+3/+2", "above_valence_band_eV": 3.72, "below_conduction_band_eV": 1.67}, {"charges": "+2/+1", "above_valence_band_eV": 4.69, "below_conduction_band_eV": 0.71}, {"charges": "+1/0", "above_valence_band_eV": 4.81, "below_conduction_band_eV": 0.58}]}, "structure": {"cell": {"a": 8.909, "b": 10.938, "c": 5.533}, "sites": [["Y", "4a", 0, 0.1028, 0], ["Y", "8b", 0.1998, 0.3874, 0.053], ["Sc", "4a", 0, 0.3388, 0.57], ["O", "4a", 0, 0.2775, 0.2254], ["O", "4a", 0, 0.4825, 0.8346], ["O", "8b", 0.1557, 0.2477, 0.7494], ["O", "8b", 0.1608, 0.0147, 0.2743]], "relaxed_in": "r²SCAN", "starting_structure": "a calculated one from the Alexandria database"}, "ground_state": {"method": "r²SCAN", "program": "our DFT code", "energy_above_hull_meV_per_atom": 66, "magnetic_order": "none"}, "notes_on_the_results": {"notes": ["VASP then ran HSE06 on six of the defect's structures and on the perfect cell, with the atoms held. Those are the states that were stable in r²SCAN or might become so, with any other spin that lay lowest in PBEsol but that neither of the two could hold, and the hybrid hasn't tested any other charge. The valence-band top is the perfect cell's highest level, moved by r²SCAN's step from its k-point to the true top, and the gap of 5.4 eV is HSE06's by our DFT code.", "The study in r²SCAN has these doubts. At a charge of −1, but for the move of the conduction-band bottom to HSE06's, electrons are bound hardly more deeply than in the perfect crystal, if at all, and may lie on the host. So that charge isn't counted. Whether a charge more negative than +1 is stable isn't known, since that turns on an energy that this method can't give. The hybrid ran only on its structures, so a level beside a charge of −1 isn't settled here either.", "A carrier that is widely spread in r²SCAN isn't shown to be localised in the hybrid. In so small a cell its exchange with itself and the size correction then make its level too deep, so that isn't settled.", "A charge of −1 isn't counted, since its last carriers may belong to the host, and stay near the defect only in so small a cell. But it may be a real state of the defect.", "As the Fermi level rises through the gap, the defect's charge seems to go from +3 to +2, then +1, then 0, then −1. (+3/+2) lies 3.72 eV above the valence-band top and 1.67 eV below the conduction-band bottom. (+2/+1) lies 4.69 eV above the valence-band top and 0.71 eV below the conduction-band bottom. (+1/0) lies 4.81 eV above the valence-band top and 0.58 eV below the conduction-band bottom. (0/−1) isn't settled, and came out 5.14 eV above the valence-band top and 0.25 eV below the conduction-band bottom.", "Counting from the valence-band top, the study from r²SCAN's energies, in the same gap, has (+3/+2) at 3.66 eV; (+2/+1) at 4.49 eV; (+1/−1) at 5.04 eV. Not all of that study's levels are settled.", "At a charge of +3, it has 6 O at 2.05 to 2.33 Å. At a charge of +2, with one unpaired electron and 55% of the atoms' spin on one Sc, it has 7 O at 2.16 to 2.47 Å and 1 Sc at 2.57 Å. At a charge of +1, with two unpaired electrons and 45% of the atoms' spin on one Sc, it has 7 O at 2.20 to 2.45 Å and 1 Sc at 2.59 Å. At a charge of 0, with three unpaired electrons, it has 7 O at 2.20 to 2.42 Å and 1 Sc at 2.58 Å. At a charge of −1, with two unpaired electrons and 75% of the atoms' spin on three Sc and four Y, it has 7 O at 2.21 to 2.44 Å and 1 Sc at 2.55 Å.", "In r²SCAN another spin lay about as low at a charge of +1. The hybrid may not have been run with that spin, so such a charge may be more stable than it seems here.", "The charge +1 is stable by only 0.06 eV, which is within this method's error, so it may not be stable at all. HSE06 often makes so wide a gap too narrow, by a few tenths of an eV or, in the widest, by over 2 eV, so levels may lie further from one edge or both than is given, and one just inside the true gap may be missed.", "The remaining notes are on the crystal's structure and ground state.", "The crystal lies 66 meV per atom above another structure of this formula, one built by analogy with a form of Ho₃ScO₆, in space group R-3."], "on_the_method": {"known_error": "This sort of defect wasn't checked systematically, but donors' levels deeper than 0.1 eV were 0.3 eV from measured ones on average, and anion vacancies' 0.5 eV."}}, "run_times": {"this_property": ["Our DFT code, r²SCAN single point (20 atoms, 36 k-points): 12 s on 4 vCPUs (AMD EPYC).", "Our DFT code, HSE06 single point with band energies (20 atoms, 36 k-points, bands at 3 k-points): 87 s on 16 vCPUs (AMD EPYC).", "Our DFT code, r²SCAN single point with band energies (20 atoms, 64 k-points, bands at 4 k-points): 14 s on 4 vCPUs (AMD EPYC).", "Our DFT code, r²SCAN DFPT Γ-point phonons, permittivity and Born charges with their ground state (20 atoms, 36 k-points, further k-points of its own for the field's response): 52 s on 16 vCPUs (AMD EPYC).", "pydefect, finite-size charge corrections, 31 runs: 2 to 3 s each on 4 vCPUs, summing to 71 s.", "Its runs, timed or not, include those on the perfect crystal, and the semilocal search for the defect's structures."]}}